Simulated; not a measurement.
{"formula": "Mg8AgAu2", "space_group": "Immm", "property": "Mössbauer parameters", "of": {"nucleus": "197Au"}, "method": {"name": "r²SCAN", "program": "dft", "known_error": "Those of linear gold(I) were 11 to 38% too small, and those of square-planar gold(III) up to 1.9 mm/s off, most of all where the measured one is near zero."}, "notes": ["Spin–orbit coupling is left out, which can move the gradients at and beside Au. In our tests it moved some heavy elements' by next to nothing, and Bi's in Bi₂Se₃ by over half.", "The line was fitted to shifts from −1.47 to +2.45 mm/s, so one outside that range may be further off."], "values": {"sites": {"Au": {"isomer_shift_mm_per_s": null, "quadrupole_splitting_mm_per_s": -0.46, "Vzz_1e21_V_per_m2": -4.12, "asymmetry": 0.56, "Vzz_axis": "along a"}}}, "structure": {"cell": {"a": 4.504, "b": 7.418, "c": 12.915}, "sites": [["Mg", "4g", 0, 0.3049, 0], ["Mg", "4i", 0, 0, 0.1494], ["Mg", "8l", 0, 0.2198, 0.3407], ["Ag", "2b", 0, 0.5, 0.5], ["Au", "4j", 0.5, 0, 0.3108]], "relaxed_in": "r²SCAN", "starting_structure": "a calculated one from the Alexandria database"}, "ground_state": {"method": "r²SCAN", "program": "dft", "energy_above_hull_meV_per_atom": 39, "magnetic_order": "none"}, "notes_on_the_results": {"notes": ["The parameters are for atoms at rest. Velocities are for the γ ray of 77.3 keV. The splitting has the sign of eQVzz, for the ground level's tabulated quadrupole moment Q of +547 mb (Stone, IAEA, INDC(NDS)-0833, 2021).", "At Au the isomer shift comes out as +5.01 mm/s.", "At Au, a coarser mesh of k-points changes the quadrupole splitting by 0.05 mm/s.", "By Löwdin's projections in the DFT code, Au's d orbitals hold 9.82 electrons, and dxy + dx²−y² − (dxz + dyz)/2 − dz² is 0.00, with z along the axis of Vzz. These counts move charge from anions to cations, so they compare only between sites with like neighbours, and to about 0.03 electron. A positive imbalance makes Vzz more positive, but uneven p orbitals, which aren't counted, often outweigh it.", "The isomer shift is against a source in Pt, from the density at the nucleus by a straight line that is fitted to the measured shifts of 12 sites. It misses those by nearly a fifth of their range, so the shift isn't given as a value."]}, "run_times": {"this_property": ["r²SCAN single point with electric field gradients (11 atoms, 960 k-points): 65 s on 4 vCPUs (Intel Xeon).", "r²SCAN single point with electric field gradients on a coarser k-mesh as a check (11 atoms, 480 k-points): 48 s on 4 vCPUs (Intel Xeon).", "r²SCAN single point (11 atoms, 480 k-points): 12 s on 16 vCPUs (AMD EPYC).", "Together these used 11 vCPU-minutes."]}}